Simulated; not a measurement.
{"formula": "Ba4P2O", "space_group": "Cmce", "property": "thermal expansion", "method": {"name": "harmonic phonons by finite displacements in r²SCAN+rVV10", "program": "Our DFT code for the forces and phonopy 4.13 for the interpolation, with our own scripts for the force constants and sums", "known_error": "In our tests of r²SCAN, 11 of 136 crystals with a measured structure had an imaginary mode, and in 7 crystals whose lowest mode was at 20i to 73i cm⁻¹, VASP's lay within 9 cm⁻¹ of it."}, "notes": ["Wavevectors q are in the reciprocal axes of the conventional cell. After ≡ comes the shortest equivalent one.", "The remaining notes are on the crystal's structure and ground state.", "The gap in r²SCAN+rVV10 is typically 20 to 30% too narrow, by our tests."], "structure": {"cell": {"a": 7.13, "b": 16.552, "c": 7.447}, "sites": [["Ba", "8e", 0.25, 0.0178, 0.25], ["Ba", "8f", 0, 0.1763, 0.9414], ["P", "8f", 0, 0.1351, 0.5214], ["O", "4a", 0, 0, 0]], "relaxed_in": "r²SCAN+rVV10", "starting_structure": "a calculated one from the Materials Project"}, "values": {"mean_linear_expansion_at_300_K_1e-6_per_K": null}, "ground_state": {"method": "r²SCAN+rVV10", "program": "our DFT code", "energy_above_hull_meV_per_atom": 0, "magnetic_order": "none"}, "notes_on_the_results": {"notes": ["No expansion was calculated, since the quasi-harmonic approximation needs every phonon to be real.", "There are imaginary modes at 2 of the 6 wavevectors that were calculated. The lowest calculated mode is 16i cm⁻¹ at the zone-boundary point q = (1, 0, 0) ≡ (0, 1, 0). It has 96% of its kinetic energy on Ba. Ba moves furthest. So the crystal would probably distort at 0 K, unless zero-point motion prevents it. Heat can make such a structure stable, which harmonic phonons can't show."]}, "run_times": {"this_property": ["Our DFT code, r²SCAN+rVV10 single point (14 atoms, 96 k-points): 30 s on 4 vCPUs (AMD EPYC).", "Our DFT code, r²SCAN+rVV10 single point, 61 runs: from 16 s (14 atoms, 96 k-points) to 53 s (28 atoms, 48 k-points) on 16 vCPUs (AMD EPYC), summing to 32 min.", "Our DFT code, r²SCAN DFPT permittivity and Born charges with their ground state (14 atoms, 75 k-points, 6×6×6 k-mesh for the density and further k-points of its own for the field's response): 89 s on 16 vCPUs (AMD EPYC).", "phonopy, phonon spectrum and thermal properties from given force constants (14 atoms): 3 s on 4 vCPUs (AMD EPYC).", "phonopy, phonon density of states from given force constants (14 atoms): 3 s on 4 vCPUs (AMD EPYC).", "Together these used 9.1 vCPU-hours."]}}